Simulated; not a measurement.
{"formula": "AgB3O5", "space_group": "Pna2_1", "property": "Bader charges", "method": {"name": "r²SCAN, with Bader's analysis of the density", "program": "our DFT code", "known_error": "In our tests on over 100 crystals, our DFT code's and VASP's mean charges of an element differed by 0.01 e in the median, and by about 0.3 e at most, in perchlorates, where our DFT code's match a calculation with all the electrons."}, "notes": ["A Bader charge is not an oxidation state: in a salt it's usually smaller, and in an alloy it also counts how the atoms share the space.", "Our own script averages the atoms' charges, and gives any maximum of the density on a bond between two like atoms of a non-metal or metalloid to those atoms.", "The remaining notes are on the crystal's structure and ground state.", "r²SCAN puts Cu's and Ag's filled d levels too high, so such a compound's gap is typically 0.8 to 1.5 eV too narrow, and can close."], "structure": {"cell": {"a": 10.349, "b": 8.317, "c": 3.874}, "sites": [["Ag", "4a", 0.0776, 0.0877, 0], ["B", "4a", 0.028, 0.3981, 0.4226], ["B", "4a", 0.1636, 0.7447, 0.1554], ["B", "4a", 0.1861, 0.4584, 0.9647], ["O", "4a", 0.035, 0.7448, 0.0617], ["O", "4a", 0.0727, 0.5072, 0.7214], ["O", "4a", 0.1324, 0.3518, 0.2137], ["O", "4a", 0.2058, 0.8882, 0.2849], ["O", "4a", 0.2352, 0.6095, 0.1166]], "relaxed_in": "r²SCAN", "starting_structure": "a calculated one from the Materials Project"}, "values": {"mean_charges_e": {"Ag": 0.71, "B": 2.44, "O": -1.6}, "mean_basin_volumes_Å3": {"Ag": 17.8, "B": 1.3, "O": 12.4}}, "ground_state": {"method": "r²SCAN", "program": "our DFT code", "energy_above_hull_meV_per_atom": 7, "magnetic_order": "none"}, "notes_on_the_results": {"notes": ["The remaining notes are on the crystal's structure and ground state.", "The crystal lies 7 meV per atom above another structure of this formula, one built by analogy with a form of LiB₃O₅, in space group Pna2_1 too but 11% larger in volume."]}, "run_times": {"this_property": ["Our DFT code, r²SCAN single point with Bader charges (36 atoms, 120 k-points): 22 s on 16 vCPUs (AMD EPYC)."]}}